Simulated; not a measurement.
{"formula": "YTaO4", "space_group": "P2/c", "property": "the gap and the moments in a hybrid functional", "method": {"name": "a hybrid functional, starting from the crystal as relaxed in r²SCAN", "program": "dft", "settings": {"hybrid": "PBE0"}, "run_in": "PBE0", "as_run": ["The DFT code calculated the crystal as relaxed in r²SCAN, with no atom moved, in PBE0, which has 25% exact exchange at every range, with the rest of exchange and correlation from PBE."], "in_general": "Bands and any moments are made self-consistent in the hybrid from the ground state's magnetic order, with atoms held and without spin–orbit coupling. The less a crystal screens, the more exact exchange it needs. In our tests against 125 nonmagnetic solids' measured gaps, HSE06 was mostly nearer where PBE0 gave under 5 eV, which averaged 0.5 too wide. PBE0 was nearer above. Beyond 6.5 eV both fell short. The DFT code gives the levels and the moments, and our own scripts find the band edges among them."}, "notes": ["The DFT code calculated the crystal as relaxed in r²SCAN, with no atom moved, in PBE0, which has 25% exact exchange at every range, with the rest of exchange and correlation from PBE."], "structure": {"cell": {"a": 5.115, "b": 5.459, "c": 5.305, "beta": 96.46}, "sites": [["Y", "2e", 0, 0.234, 0.25], ["Ta", "2f", 0.5, 0.6947, 0.25], ["O", "4g", 0.2512, 0.0841, 0.5994], ["O", "4g", 0.2683, 0.4367, 0.9925]], "relaxed_in": "r²SCAN", "starting_structure": "a measured one from the Crystallography Open Database"}, "values": {"band_gap_by_PBE0_in_eV": 6.48}, "notes_on_the_results": {"notes": ["Band gap (PBE0): 6.48 eV, indirect, from Γ to a point near k = (0.34, 0.5, 0.36). The least direct gap is 6.89 eV, at a point near k = (0.27, 0.29, 0.29). r²SCAN's own gap is 4.59 eV, and its least direct gap is 4.98 eV. Here k is in the reciprocal axes of the conventional cell."]}, "run_times": {"this_calculation": ["PBE0 single point with band energies (12 atoms, 40 k-points, bands at 8 k-points): 15 s on 16 vCPUs (AMD EPYC)."]}}